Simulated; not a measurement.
{"formula": "Li4NH", "space_group": "I4_1/a", "property": "electronic permittivity and Born charges", "method": {"name": "HSE06 perturbation theory, with the ions held, on the structure from r²SCAN", "program": "dft", "known_error": "In our tests of HSE06 on 19 crystals without moments, the electronic permittivity was typically 2% from the measured one, and at worst 35% too low, but no tested crystal was molecular or hydrogen-bonded."}, "notes": ["The indices and the reflectance, at normal incidence, hold well below the gap and above the vibrations, and the polarisability is by Clausius and Mossotti's relation. A single permittivity is a mean over directions, and the single index and the reflectance follow from the mean electronic permittivity. The principal indices are listed lowest first, and the birefringence is their spread.", "Tensors have x along a and y in the plane of a and b, and a Born tensor is that of the atom at its site's listed position, with a row for each direction of the field.", "The structure's stability wasn't tested in HSE06.", "The remaining notes are on the crystal's structure and ground state.", "The gap in r²SCAN is typically 20 to 30% too narrow, by our tests."], "structure": {"origin_choice": 2, "cell": {"a": 4.831, "c": 9.832}, "sites": [["Li", "16f", 0.1922, 0.0441, 0.2824], ["N", "4a", 0, 0.25, 0.125], ["H", "4b", 0, 0.25, 0.625]], "relaxed_in": "r²SCAN", "starting_structure": "a measured one from the Crystallography Open Database"}, "values": {"electronic_permittivity": 4.38, "refractive_index": 2.09, "principal_refractive_indices": [2.012, 2.133, 2.133], "birefringence": 0.122, "reflectance_below_the_gap": 0.125, "electronic_polarisability_Å3_per_formula_unit": 7.26, "electronic_permittivity_tensor": [[4.55, 0, 0], [0, 4.55, 0], [0, 0, 4.05]], "born_charges_e": [{"site": "Li", "mean": 0.85, "tensor": [[0.87, -0.01, 0.02], [-0.02, 0.83, -0.01], [0.03, -0.03, 0.83]]}, {"site": "N", "mean": -2.41, "tensor": [[-2.41, -0.03, 0], [0.03, -2.41, 0], [0, 0, -2.4]]}, {"site": "H", "mean": -0.97, "tensor": [[-1.0, 0.02, 0], [-0.02, -1.0, 0], [0, 0, -0.93]]}]}, "ground_state": {"method": "r²SCAN", "program": "dft", "energy_above_hull_meV_per_atom": 0, "magnetic_order": "none"}, "run_times": {"this_property": ["HSE06 single point (12 atoms, 36 k-points): 5 s on 16 vCPUs (Intel Xeon).", "HSE06 DFPT permittivity and Born charges with their ground state (12 atoms, 36 k-points, further k-points of its own for the field's response): 17 s on 16 vCPUs (AMD EPYC).", "Together these used 5.9 vCPU-minutes."]}}